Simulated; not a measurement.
{"formula": "GaSe", "space_group": "P6_3/mmc", "property": "relaxed structure and formation energy", "method": {"name": "r²SCAN+rVV10", "program": "dft", "known_error": "On layered crystals in our tests, it missed measured formation enthalpies by 0.08 eV per atom and volumes by 1.9% on average. Its competing phases and elements may have used one too. Put on one zero, their energies agreed within 0.13 meV per atom in nine of ten, but about one magnetic run in fifty ended in another state."}, "notes": ["A learned potential took the relaxation's first steps, and DFT finished it. No distortion of lower symmetry was looked for, except any that an order of spins or orbitals brings, so the crystal may be unstable against one.", "The hull is built from a list of measured and predicted phases of these elements, in the same method. Most of those were relaxed by a learned potential and then loosely by DFT, which in a few left the potential's cell as it was.", "The formation energy is relative to α-Ga and trigonal Se.", "The gap in r²SCAN+rVV10 is typically 20 to 30% too narrow, by our tests."], "structure": {"cell": {"a": 3.754, "c": 16.115}, "sites": [["Ga", "4f", "1/3", "2/3", 0.1745], ["Se", "4f", "1/3", "2/3", 0.6027]], "relaxed_in": "r²SCAN+rVV10", "before_relaxation": {"source": "a measured one from the Crystallography Open Database", "space_group": "P6_3/mmc", "cell": {"a": 3.742, "c": 15.919}, "sites": [["Ga", "4f", "1/3", "2/3", 0.177], ["Se", "4f", "1/3", "2/3", 0.6]]}}, "values": {"formation_energy_eV_per_atom": -0.676, "energy_above_hull_meV_per_atom": 0, "cohesive_energy_eV_per_atom": 3.54, "band_gap_eV": 1.46, "gap_is_direct": true, "least_direct_gap_eV": 1.46, "density_g_per_cm3": 5.02, "volume_Å3_per_atom": 24.58, "magnetic_order": "none", "dimensions_of_bonding": 2, "is_polar": false, "nearest_neighbours_Å": {"Ga–Ga": 2.43, "Ga–Se": 2.46}, "neighbours": {"Ga": "1 Ga at 2.43 Å and 3 Se at 2.46 Å [GaSe₃, with angles of 100°]", "Se": "3 Ga at 2.46 Å"}, "lowest_mixture_of_other_formulas": [{"formula": "Ga7Se10", "space_group": "R32", "share_of_atoms": 0.85, "formation_energy_eV_per_atom": -0.69, "structure_is_by_analogy": true}, {"formula": "Ga", "share_of_atoms": 0.15}], "energy_above_that_mixture_meV_per_atom": -90}, "measured": ["Measured at an unlisted temperature: a = 3.742 Å and c = 15.919 Å (Wyckoff, Crystal Structures, volume 1, 1963; COD 9008968). The relaxed volume is 1.9% larger. In the measured cell, the relaxed fractional coordinates put every atom within 0.05 Å of its measured place. One Ga atom's nearest Ga in the measured crystal lies at 2.32 Å, and in the relaxed one those two lie 2.43 Å apart. Either the calculation or the measurement may be at fault, since published coordinates are often much less sure than the cell.", "Measured: band gap 2.0 eV.", "Measured: density 5.03 g/cm³ (hexagonal).", "Measured on GaSe (phase not stated): formation enthalpy -161.2 kJ/mol.", "Measured on GaSe (P-6m2): formation enthalpy -159 kJ/mol (298 K).", "Measured: smallest direct gap 1.97 eV (powder, diffuse reflectance).", "Measured: volume 24.13 Å³/atom (diffraction).", "Measured: volume 24.24 Å³/atom (diffraction)."], "notes_on_the_results": {"notes": ["Through its 3 Se, Ga shares corners with 6 Ga (Ga–Se–Ga 100°).", "The strongest bonds, judged by their lengths, form layers, and the shortest contact between those is Se–Se at 3.96 Å.", "Another structure of this formula, a measured one (COD 2105478) in space group P-6m2, is level with the crystal, and has nearly the same volume.", "The relaxed crystal is itself among the listed phases, one from the Materials Project, and the Materials Project or the COD lists a sample in its space group.", "No moments survive from a start with parallel spins.", "The band gap is direct, at Γ."]}, "run_times": {"relaxation_and_ground_state": ["r²SCAN+rVV10 single point (8 atoms, 72 k-points, spin-polarised): 16 s on 4 vCPUs (Intel Xeon Platinum 8259CL).", "r²SCAN+rVV10 relaxation, 2 runs (8 atoms): 11 s (72 k-points, 7 steps) and 13 s (300 k-points, 5 steps) on 4 vCPUs.", "r²SCAN+rVV10 single point with band energies, 2 runs (8 atoms, 72 k-points): 7 s (bands at 8 k-points) and 14 s (bands at 56 k-points) on 4 vCPUs (Intel Xeon).", "Together these used 4.1 vCPU-minutes."]}}